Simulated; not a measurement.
{"material": "amorphous SiO₂/largely crystalline HfO₂ with an oxide layer of 75% Po and 25% Ga", "family": "dipole layers between amorphous silica and largely crystalline hafnia", "design": {"dopant": "Po", "codopant": "Ga", "share": 25}, "added_cations_1e14_per_cm2": {"Ga": 1.81, "Po": 5.44}, "method": "Learned potentials made this structure. NEP89 quenched the two films, and PET-MAD relaxed them, and then, with every mass set to 25 u, melted the middle of the stack at 5000 K, held it at 3200 K for 4.5 ps, cooled it to 1400 K in 9 ps and then to 100 K, and relaxed it. r²SCAN at 500 eV (PAW, Γ point, dipole correction) then relaxed it for up to 12 steps, towards 0.12 eV/Å. Atoms tagged 0 stayed where the potentials put them, and those tagged 2 moved as one body. The undoped stacks' and crystalline oxides' values were calculated beforehand in the DFT code, with the same PAW files. A threshold shift is the vacuum step of a blank, which is the same stack with a layer of HfO₂, less this stack's.", "check_against_measurements": "This method missed its check: for six elements, differences between mean shifts were 0.32 V off, where 0.25 was allowed and predicting no change gives 0.44. That supports a large change's direction, and not its size. The other quantities are unchecked. No measured shift was compared for Ga. No measured shift was compared for Po.", "limits": "There is no silicon channel, gate metal or fixed charge, and the layer was put at the interface by hand. The potentials have no explicit long-range electrostatics. PET-MAD's energies favour large dipoles more than r²SCAN's do, so it probably exaggerates differences between layers. The slab's free faces can set its gap. The melt's height is fixed by an assumed volume for each oxide, which the added thickness mostly repeats.", "note": "This is one small glass. Its step scatters from glass to glass by 0.6 to 1.2 V, depending on the layer, so only the mean of many is a prediction. A state's shares are as the DFT code divides it among the atoms, and another division would give other shares.", "zero_of_the_shifts": "The blank only adds HfO₂ to HfO₂, which should shift nothing, yet its vacuum step lies 0.26 ± 0.05 V from that of the stack with no layer, for an unknown cause. So the zero of these shifts is unsure by about that much, and those from the blank were mostly more negative than the measured ones.", "threshold_shift_of_all_cells_V": {"mean": -0.705, "standard_error": 0.066, "cells": 123, "mean_from_the_stack_with_no_layer": -0.446}, "r2SCAN": {"vacuum_step_hafnia_less_silica_eV": -0.363, "slab_gap_eV": 2.776, "highest_filled_state_shares": {"O": 0.95, "Si": 0.0, "Hf": 0.05, "Po": 0.0, "Ga": 0.0}, "lowest_empty_state_shares": {"O": 0.45, "Si": 0.02, "Hf": 0.06, "Po": 0.46, "Ga": 0.01}, "threshold_shift_V": -1.498, "largest_force_left_eV_per_angstrom": 0.055, "dopants": {"Ga": {"effective_coordination_number": 3.93, "oxygen_bond_angstrom": 1.831, "share_of_its_oxygens_on_Si": 0.5, "share_of_its_oxygens_on_Hf": 0.38}, "Po": {"effective_coordination_number": 3.7, "oxygen_bond_angstrom": 2.082, "share_of_its_oxygens_on_Si": 0.14, "share_of_its_oxygens_on_Hf": 0.82}}, "Si_O_Si_bridges": 39, "oxygens_on_one_Si": 18, "O_O_bonds": 0}, "structure_from_the_learned_potentials": {"cell_angstrom": [10.5, 10.5, 29.0], "elements": "O O O O Si O Si O O O O O Si O O Si Si Si O Si Si O O O Si O Si O O Si O O O Si O O O O O Si Si O O Si O O O O O Si Si O O O O O O Si Si O Si O O O Si Si O O Si O O Si O Hf Hf O O O O O O O O O O O O Hf O O Hf Hf O O O Hf Hf O O Hf O Hf Hf O Hf Hf Hf Hf O O Hf O Hf O O O O O O O O O O Hf O O O O Hf Hf Hf Hf O O O O Hf O Hf O O Hf O O O O O O O Po Po O Ga O O O Po O Po O O O O O Ga Po Po", "tags": "01001111001000010100011011110001001000001110110010001011111100011010110121211222221112211222122211121112112111222212111121112122211212222221211111111111111111111111111", "positions_angstrom": [[7.958, 3.794, 7.54], [6.063, 8.512, 10.01], [5.118, 6.359, 5.24], [9.864, 5.05, 5.989], [2.938, 9.558, 9.503], [0.799, 2.71, 9.624], [2.682, 4.431, 11.095], [6.322, 9.428, 14.294], [9.252, 0.925, 7.691], [0.346, 1.408, 5.558], [3.317, 3.288, 12.054], [6.62, 9.999, 7.554], [1.799, 3.466, 8.502], [5.679, 4.941, 7.329], [5.818, 0.955, 5.381], [9.588, 7.54, 12.136], [1.825, 1.175, 6.236], [7.176, 9.246, 15.704], [1.164, 7.209, 6.447], [4.845, 2.131, 5.932], [5.746, 4.946, 5.696], [6.302, 3.717, 9.599], [8.548, 4.514, 10.774], [1.703, 10.051, 6.242], [0.966, 1.282, 10.394], [6.577, 0.117, 16.44], [6.921, 7.315, 10.758], [1.215, 1.459, 11.99], [5.318, 7.782, 7.57], [0.31, 5.913, 7.021], [3.46, 8.271, 5.895], [1.135, 4.61, 11.514], [8.858, 8.914, 8.72], [5.643, 9.071, 8.503], [3.086, 8.548, 10.75], [2.117, 8.838, 8.32], [7.311, 4.863, 5.231], [4.976, 3.59, 5.18], [1.847, 2.175, 7.524], [2.095, 8.552, 6.722], [9.224, 7.441, 9.238], [10.364, 8.737, 12.96], [7.63, 0.644, 9.801], [9.296, 1.217, 6.062], [7.963, 7.85, 11.931], [2.968, 4.009, 9.504], [4.357, 10.012, 8.821], [9.771, 6.56, 8.046], [7.8, 6.759, 9.521], [6.4, 3.652, 8.013], [5.002, 7.804, 5.97], [8.697, 2.614, 5.486], [10.144, 7.469, 10.585], [8.28, 0.032, 5.512], [10.183, 0.326, 10.09], [5.166, 0.374, 20.142], [3.321, 5.923, 11.335], [8.935, 0.061, 9.05], [1.288, 8.774, 13.829], [9.89, 6.13, 12.901], [6.719, 10.214, 5.917], [3.318, 1.574, 5.658], [5.481, 2.404, 7.442], [10.087, 0.746, 20.206], [6.301, 4.451, 15.149], [8.514, 4.124, 6.044], [2.291, 0.468, 9.902], [6.064, 8.851, 5.292], [6.963, 4.461, 10.93], [4.753, 7.725, 12.667], [1.253, 4.799, 7.753], [3.374, 7.44, 11.91], [6.165, 2.403, 21.997], [9.296, 9.517, 19.525], [7.629, 2.4, 23.389], [9.609, 3.078, 13.106], [7.258, 0.836, 12.585], [0.912, 5.903, 22.0], [0.912, 9.408, 21.996], [0.914, 2.406, 22.006], [8.887, 9.416, 21.799], [3.676, 7.657, 23.755], [4.031, 1.011, 15.114], [10.305, 3.942, 20.168], [2.083, 10.192, 13.822], [6.482, 4.149, 23.819], [3.639, 9.417, 21.8], [6.409, 0.494, 18.496], [6.676, 4.21, 16.778], [3.674, 4.155, 23.766], [5.052, 7.651, 22.29], [7.634, 5.9, 23.388], [0.047, 9.084, 17.851], [1.237, 7.656, 23.808], [8.89, 2.404, 21.807], [5.046, 0.653, 22.289], [0.748, 2.677, 16.206], [2.689, 8.085, 18.478], [7.24, 2.204, 19.238], [10.296, 0.656, 22.291], [8.903, 0.649, 18.037], [8.764, 4.856, 16.662], [1.21, 7.376, 17.247], [6.487, 7.651, 23.815], [9.948, 5.798, 19.476], [5.272, 7.58, 14.622], [7.634, 9.405, 23.385], [3.418, 6.18, 19.581], [2.434, 0.503, 19.701], [8.061, 1.555, 14.88], [2.384, 5.903, 23.385], [6.161, 9.402, 22.0], [2.383, 2.404, 23.394], [8.922, 4.155, 23.762], [4.474, 10.158, 17.834], [1.23, 0.653, 23.818], [2.174, 7.582, 13.067], [7.378, 9.421, 19.167], [5.758, 3.029, 14.658], [2.053, 3.095, 14.587], [8.921, 0.653, 23.764], [4.637, 7.679, 20.193], [4.334, 4.326, 20.249], [9.184, 2.36, 19.348], [6.479, 0.653, 23.814], [9.945, 6.368, 17.409], [3.672, 0.656, 23.762], [1.233, 4.157, 23.82], [10.299, 7.656, 22.287], [3.75, 9.472, 19.655], [6.076, 1.101, 14.437], [10.298, 4.153, 22.294], [7.821, 4.954, 14.862], [8.889, 5.906, 21.803], [8.926, 7.657, 23.756], [3.641, 5.901, 21.803], [2.383, 9.408, 23.384], [3.639, 2.408, 21.808], [5.046, 4.15, 22.294], [9.701, 3.168, 17.445], [6.163, 5.899, 22.003], [2.847, 1.687, 13.215], [5.229, 5.607, 14.815], [1.479, 5.895, 18.946], [6.674, 7.776, 16.114], [8.294, 4.998, 18.687], [1.029, 8.356, 15.382], [0.168, 0.948, 15.505], [2.15, 5.956, 16.044], [1.541, 5.226, 14.303], [9.29, 1.145, 13.392], [10.491, 4.473, 15.424], [9.884, 4.481, 11.954], [4.738, 1.048, 12.724], [4.494, 5.573, 18.049], [4.73, 2.448, 18.355], [3.082, 10.174, 16.274], [8.756, 9.329, 15.501], [2.907, 2.439, 19.448], [3.808, 8.448, 15.565], [10.033, 7.696, 20.148], [6.508, 3.302, 11.981], [2.032, 2.19, 17.539], [6.252, 5.898, 11.244], [9.767, 10.277, 16.642], [6.071, 1.49, 11.066], [5.882, 4.206, 18.739]]}, "structure_after_r2SCAN": {"cell_angstrom": [10.5, 10.5, 29.0], "elements": "O O O O Si O Si O O O O O Si O O Si Si Si O Si Si O O O Si O Si O O Si O O O Si O O O O O Si Si O O Si O O O O O Si Si O O O O O O Si Si O Si O O O Si Si O O Si O O Si O Hf Hf O O O O O O O O O O O O Hf O O Hf Hf O O O Hf Hf O O Hf O Hf Hf O Hf Hf Hf Hf O O Hf O Hf O O O O O O O O O O Hf O O O O Hf Hf Hf Hf O O O O Hf O Hf O O Hf O O O O O O O Po Po O Ga O O O Po O Po O O O O O Ga Po Po", "tags": "01001111001000010100011011110001001000001110110010001011111100011010110121211222221112211222122211121112112111222212111121112122211212222221211111111111111111111111111", "positions_angstrom": [[7.958, 3.794, 7.54], [6.021, 8.51, 10.013], [5.118, 6.359, 5.24], [9.864, 5.05, 5.989], [2.911, 9.614, 9.476], [0.734, 2.734, 9.574], [2.579, 4.501, 11.079], [6.036, 9.418, 14.193], [9.252, 0.925, 7.691], [0.346, 1.408, 5.558], [3.217, 3.448, 12.128], [6.62, 9.999, 7.554], [1.799, 3.466, 8.502], [5.679, 4.941, 7.329], [5.818, 0.955, 5.381], [9.479, 7.512, 12.11], [1.825, 1.175, 6.236], [6.885, 9.267, 15.598], [1.164, 7.209, 6.447], [4.845, 2.131, 5.932], [5.746, 4.946, 5.696], [6.251, 3.689, 9.586], [8.463, 4.529, 10.766], [1.703, 10.051, 6.242], [0.922, 1.31, 10.341], [6.272, 0.15, 16.299], [6.844, 7.27, 10.718], [1.185, 1.5, 11.922], [5.318, 7.782, 7.57], [0.31, 5.913, 7.021], [3.46, 8.271, 5.895], [1.021, 4.656, 11.446], [8.858, 8.914, 8.72], [5.643, 9.071, 8.503], [2.992, 8.665, 10.765], [2.117, 8.838, 8.32], [7.311, 4.863, 5.231], [4.976, 3.59, 5.18], [1.847, 2.175, 7.524], [2.095, 8.552, 6.722], [9.172, 7.426, 9.219], [10.193, 8.768, 12.886], [7.589, 0.652, 9.778], [9.296, 1.217, 6.062], [7.864, 7.79, 11.902], [2.946, 3.983, 9.531], [4.357, 10.012, 8.821], [9.771, 6.56, 8.046], [7.733, 6.757, 9.466], [6.4, 3.652, 8.013], [5.002, 7.804, 5.97], [8.697, 2.614, 5.486], [10.063, 7.421, 10.579], [8.28, 0.032, 5.512], [10.141, 0.342, 10.09], [4.721, 0.46, 19.985], [3.161, 6.021, 11.213], [8.901, 0.063, 9.043], [1.108, 8.812, 13.753], [9.808, 6.124, 12.903], [6.719, 10.214, 5.917], [3.318, 1.574, 5.658], [5.481, 2.404, 7.442], [9.667, 0.79, 20.052], [5.893, 4.443, 14.987], [8.514, 4.124, 6.044], [2.256, 0.538, 9.801], [6.064, 8.851, 5.292], [6.884, 4.417, 10.928], [4.612, 7.711, 12.618], [1.253, 4.799, 7.753], [3.225, 7.497, 11.866], [5.697, 2.45, 21.83], [8.87, 9.568, 19.38], [7.162, 2.447, 23.223], [9.549, 3.013, 13.036], [7.072, 0.706, 12.49], [0.444, 5.95, 21.834], [0.444, 9.454, 21.83], [0.447, 2.453, 21.84], [8.42, 9.463, 21.633], [3.208, 7.704, 23.589], [3.791, 1.036, 15.024], [9.841, 3.996, 19.981], [1.868, 10.243, 13.794], [6.014, 4.195, 23.652], [3.171, 9.464, 21.634], [5.95, 0.592, 18.344], [6.278, 4.169, 16.599], [3.206, 4.202, 23.6], [4.584, 7.698, 22.124], [7.167, 5.947, 23.222], [-0.336, 9.123, 17.724], [0.769, 7.702, 23.642], [8.422, 2.451, 21.641], [4.578, 0.7, 22.122], [0.332, 2.762, 16.072], [2.294, 8.169, 18.322], [6.838, 2.288, 19.047], [9.828, 0.703, 22.125], [8.593, 0.736, 17.858], [8.354, 4.952, 16.477], [0.825, 7.416, 17.151], [6.02, 7.698, 23.648], [9.497, 5.86, 19.316], [4.982, 7.577, 14.591], [7.167, 9.451, 23.219], [3.032, 6.218, 19.428], [2.017, 0.546, 19.476], [7.779, 1.661, 14.728], [1.916, 5.95, 23.219], [5.694, 9.449, 21.834], [1.915, 2.451, 23.228], [8.454, 4.202, 23.596], [4.113, 10.173, 17.674], [0.762, 0.7, 23.652], [2.015, 7.629, 13.007], [6.965, 9.542, 18.988], [5.377, 3.028, 14.447], [1.773, 3.143, 14.56], [8.454, 0.699, 23.598], [4.227, 7.722, 20.024], [3.932, 4.366, 20.064], [8.781, 2.392, 19.191], [6.011, 0.7, 23.648], [9.557, 6.413, 17.254], [3.204, 0.703, 23.596], [0.766, 4.204, 23.654], [9.832, 7.703, 22.121], [3.337, 9.515, 19.508], [5.826, 1.098, 14.311], [9.83, 4.199, 22.128], [7.393, 5.006, 14.668], [8.421, 5.953, 21.637], [8.458, 7.704, 23.59], [3.174, 5.948, 21.636], [1.915, 9.454, 23.218], [3.171, 2.455, 21.642], [4.579, 4.196, 22.128], [9.268, 3.276, 17.275], [5.695, 5.946, 21.837], [2.725, 1.796, 13.188], [4.795, 5.6, 14.73], [1.067, 5.979, 18.832], [6.419, 7.794, 16.048], [7.799, 5.157, 18.481], [0.785, 8.403, 15.29], [-0.151, 0.988, 15.349], [1.826, 5.99, 16.021], [1.324, 5.245, 14.281], [9.075, 1.117, 13.354], [10.161, 4.572, 15.264], [9.795, 4.459, 11.937], [4.534, 1.044, 12.558], [4.132, 5.647, 17.892], [4.317, 2.479, 18.176], [2.759, 10.208, 16.119], [8.457, 9.406, 15.33], [2.537, 2.464, 19.305], [3.52, 8.499, 15.456], [9.573, 7.743, 19.982], [6.46, 3.214, 11.936], [1.58, 2.294, 17.425], [6.158, 5.858, 11.191], [9.449, 10.327, 16.518], [5.975, 1.444, 10.991], [5.507, 4.268, 18.563]]}, "run_times": ["melt and quench of 2 cells with the learned potential PET-MAD, 64 runs (167 atoms): 2,151 to 11,276 s each on 4 vCPUs (AMD EPYC, Intel Xeon).", "r²SCAN relaxation, 127 runs (167 atoms): 520 to 3,984 s each on 16 vCPUs (AMD EPYC, Intel Xeon).", "HSE06 single point, 4 runs (167 atoms): 663 to 1,108 s each on 16 vCPUs (AMD EPYC, Intel Xeon)."]}